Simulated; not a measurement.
{"series": "A molecule breaks one of a surface atom's bonds (the proton's relay: none; the surface: amorphous SiO₂ with 1.4 free OH per nm²; the site: 2; the bond: to *O (a back bond); the atom's end groups: F₂; the atom's bonds to the solid: 2; the earlier steps: 1 × HF)", "what_changes": "the etchant", "about": "These values are gathered from the members' own records, and the series may have further members that aren't given here. A pair of members is compared in the methods that have both. The methods disagree on it if two put it in opposite orders, each by more than any stated margin, and it's otherwise too close to tell if one is within that margin. Signs are counted likewise. A percentage is null where the mean size is within the margin. Agreement between methods doesn't show that they're right.", "quantities": [{"quantity": "the barrier from the lowest earlier minimum on the surface to the saddle, in eV", "methods_and_checks": [{"for": ["Cl₂", "HCl", "H₂O"], "about": "Plane-wave PAW DFT on slabs in VASP 6.6.1, with no zero-point terms. A learned potential proposed the structures, r²SCAN+rVV10 converged them, and any other method is a single point on those. Where 17 saddles from the same search were set against experiments, mostly for small molecules on silicon and metals, r²SCAN+rVV10's energy from the gas was off by 0.38 eV on average (70% of their mean size), and too low in 16. Against seven measured activation energies of eliminations from silanes, halodisilanes and germanes in the gas, r²SCAN+rVV10 with zero-point terms was off by 0.18 eV on average (8%), and missed our mark on the changes between like reactions (0.28 eV off, or about 100% of their mean size). On those molecules ωB97M-V (7%) and CCSD(T) (5%) met our marks. The highest step of one atom's removal didn't predict the measured activation energies of eight whole etches of Si and SiO₂, and missed our mark. Three of those, all by halogens or their atoms, had a stage for which no path to a stable product was found, and the other five were off by 0.8 eV on average (about 80%). These checks, and any counts of repeated searches, are from calculations in our DFT code, another code. The quickest 26 of 28 steps that were searched afresh in both codes had the same sort of outcome, though in one a search found only a part of the path. Their r²SCAN+rVV10 barriers and other energies differed by a mean 0.018 eV (under 2%), and by at most 0.05 eV but for two reaction energies (0.13 and 0.28 eV), whose searches probably found different products. The other 2 weren't compared. RPBE has no dispersion term, so can put a state that dispersion binds, as it does a large adsorbed molecule, far too high. The methods' agreement is therefore also counted without it. A value “on a cluster” is a hybrid's on the slab, corrected to the named method on a cluster that is cut from it, and so isn't independent of that hybrid's."}, {"for": ["HF"], "about": "Plane-wave PAW DFT on slabs in VASP 6.6.1, with no zero-point terms. A learned potential proposed the structures, r²SCAN+rVV10 converged them, and any other method is a single point on those. Where 17 saddles from the same search were set against experiments, mostly for small molecules on silicon and metals, r²SCAN+rVV10's energy from the gas was off by 0.38 eV on average (70% of their mean size), and too low in 16. Against seven measured activation energies of eliminations from silanes, halodisilanes and germanes in the gas, r²SCAN+rVV10 with zero-point terms was off by 0.18 eV on average (8%), and missed our mark on the changes between like reactions (0.28 eV off, or about 100% of their mean size). On those molecules ωB97M-V (7%) and CCSD(T) (5%) met our marks. The highest step of one atom's removal didn't predict the measured activation energies of eight whole etches of Si and SiO₂, and missed our mark. Three of those, all by halogens or their atoms, had a stage for which no path to a stable product was found, and the other five were off by 0.8 eV on average (about 80%). These checks, and any counts of repeated searches, are from calculations in our DFT code, another code. The quickest 26 of 28 steps that were searched afresh in both codes had the same sort of outcome, though in one a search found only a part of the path. Their r²SCAN+rVV10 barriers and other energies differed by a mean 0.018 eV (under 2%), and by at most 0.05 eV but for two reaction energies (0.13 and 0.28 eV), whose searches probably found different products. The other 2 weren't compared. RPBE has no dispersion term, so can put a state that dispersion binds, as it does a large adsorbed molecule, far too high. The methods' agreement is therefore also counted without it."}], "members": [{"member": "Cl₂", "note": "Its own record lists a doubt.", "r²SCAN+rVV10": 2.98, "CCSD(T) on a cluster": 3.63, "HSE06-D3(BJ)": 3.3, "rev-vdW-DF2": 2.78, "RPBE": 2.7, "ωB97M-V on a cluster": 3.65}, {"member": "HCl", "note": "Its own record lists a doubt.", "r²SCAN+rVV10": 1.25, "CCSD(T) on a cluster": 1.48, "HSE06-D3(BJ)": 1.28, "rev-vdW-DF2": 1.21, "RPBE": 1.31, "ωB97M-V on a cluster": 1.36}, {"member": "HF", "note": "Its own record lists a doubt.", "r²SCAN+rVV10": 1.07, "HSE06-D3(BJ)": 1.14, "rev-vdW-DF2": 1.03, "RPBE": 0.97}, {"member": "H₂O", "note": "Its own record lists a doubt. ", "r²SCAN+rVV10": 1.07, "CCSD(T) on a cluster": 1.2, "HSE06-D3(BJ)": 1.05, "rev-vdW-DF2": 0.96, "RPBE": 0.95, "ωB97M-V on a cluster": 1.14}], "agreement": {"margin": 0.03, "all methods but CCSD(T) on a cluster and RPBE and ωB97M-V on a cluster": {"on_each_member's_sign": {"agree": 4, "disagree": 0}, "on_each_pair's_order": {"agree": 5, "disagree": 0, "too_close_to_tell": 1}}, "all methods": {"on_each_member's_sign": {"agree": 4, "disagree": 0}, "on_each_pair's_order": {"agree": 5, "disagree": 0, "too_close_to_tell": 1}}, "HSE06-D3(BJ) against r²SCAN+rVV10": {"on_each_member's_sign": {"agree": 4, "disagree": 0}, "on_each_pair's_order": {"agree": 5, "disagree": 0, "too_close_to_tell": 1}, "mean_difference": 0.1, "mean_absolute_difference_as_percent_of_the_mean_size": 6.9, "mean_absolute_difference_in_changes_between_members_as_percent_of_their_mean_size": 17.9}, "rev-vdW-DF2 against r²SCAN+rVV10": {"on_each_member's_sign": {"agree": 4, "disagree": 0}, "on_each_pair's_order": {"agree": 5, "disagree": 0, "too_close_to_tell": 1}, "mean_difference": -0.0975, "mean_absolute_difference_as_percent_of_the_mean_size": 6.1, "mean_absolute_difference_in_changes_between_members_as_percent_of_their_mean_size": 9.3}, "RPBE against r²SCAN+rVV10": {"on_each_member's_sign": {"agree": 4, "disagree": 0}, "on_each_pair's_order": {"agree": 5, "disagree": 0, "too_close_to_tell": 1}, "mean_difference": -0.11, "mean_absolute_difference_as_percent_of_the_mean_size": 8.8, "mean_absolute_difference_in_changes_between_members_as_percent_of_their_mean_size": 17.6}, "CCSD(T) on a cluster against r²SCAN+rVV10": {"on_each_member's_sign": {"agree": 3, "disagree": 0}, "on_each_pair's_order": {"agree": 3, "disagree": 0}, "mean_difference": 0.337, "mean_absolute_difference_as_percent_of_the_mean_size": 19.1, "mean_absolute_difference_in_changes_between_members_as_percent_of_their_mean_size": 27.2}, "ωB97M-V on a cluster against r²SCAN+rVV10": {"on_each_member's_sign": {"agree": 3, "disagree": 0}, "on_each_pair's_order": {"agree": 3, "disagree": 0}, "mean_difference": 0.283, "mean_absolute_difference_as_percent_of_the_mean_size": 16.0, "mean_absolute_difference_in_changes_between_members_as_percent_of_their_mean_size": 31.4}}}, {"quantity": "the largest rise on the whole way from the reactants to the products, any desorption included, in eV", "methods_and_checks": [{"for": ["Cl₂", "HCl", "H₂O"], "about": "Plane-wave PAW DFT on slabs in VASP 6.6.1, with no zero-point terms. A learned potential proposed the structures, r²SCAN+rVV10 converged them, and any other method is a single point on those. Where 17 saddles from the same search were set against experiments, mostly for small molecules on silicon and metals, r²SCAN+rVV10's energy from the gas was off by 0.38 eV on average (70% of their mean size), and too low in 16. Against seven measured activation energies of eliminations from silanes, halodisilanes and germanes in the gas, r²SCAN+rVV10 with zero-point terms was off by 0.18 eV on average (8%), and missed our mark on the changes between like reactions (0.28 eV off, or about 100% of their mean size). On those molecules ωB97M-V (7%) and CCSD(T) (5%) met our marks. The highest step of one atom's removal didn't predict the measured activation energies of eight whole etches of Si and SiO₂, and missed our mark. Three of those, all by halogens or their atoms, had a stage for which no path to a stable product was found, and the other five were off by 0.8 eV on average (about 80%). These checks, and any counts of repeated searches, are from calculations in our DFT code, another code. The quickest 26 of 28 steps that were searched afresh in both codes had the same sort of outcome, though in one a search found only a part of the path. Their r²SCAN+rVV10 barriers and other energies differed by a mean 0.018 eV (under 2%), and by at most 0.05 eV but for two reaction energies (0.13 and 0.28 eV), whose searches probably found different products. The other 2 weren't compared. RPBE has no dispersion term, so can put a state that dispersion binds, as it does a large adsorbed molecule, far too high. The methods' agreement is therefore also counted without it. A value “on a cluster” is a hybrid's on the slab, corrected to the named method on a cluster that is cut from it, and so isn't independent of that hybrid's."}, {"for": ["HF"], "about": "Plane-wave PAW DFT on slabs in VASP 6.6.1, with no zero-point terms. A learned potential proposed the structures, r²SCAN+rVV10 converged them, and any other method is a single point on those. Where 17 saddles from the same search were set against experiments, mostly for small molecules on silicon and metals, r²SCAN+rVV10's energy from the gas was off by 0.38 eV on average (70% of their mean size), and too low in 16. Against seven measured activation energies of eliminations from silanes, halodisilanes and germanes in the gas, r²SCAN+rVV10 with zero-point terms was off by 0.18 eV on average (8%), and missed our mark on the changes between like reactions (0.28 eV off, or about 100% of their mean size). On those molecules ωB97M-V (7%) and CCSD(T) (5%) met our marks. The highest step of one atom's removal didn't predict the measured activation energies of eight whole etches of Si and SiO₂, and missed our mark. Three of those, all by halogens or their atoms, had a stage for which no path to a stable product was found, and the other five were off by 0.8 eV on average (about 80%). These checks, and any counts of repeated searches, are from calculations in our DFT code, another code. The quickest 26 of 28 steps that were searched afresh in both codes had the same sort of outcome, though in one a search found only a part of the path. Their r²SCAN+rVV10 barriers and other energies differed by a mean 0.018 eV (under 2%), and by at most 0.05 eV but for two reaction energies (0.13 and 0.28 eV), whose searches probably found different products. The other 2 weren't compared. RPBE has no dispersion term, so can put a state that dispersion binds, as it does a large adsorbed molecule, far too high. The methods' agreement is therefore also counted without it."}], "members": [{"member": "Cl₂", "note": "Its own record lists a doubt.", "r²SCAN+rVV10": 2.98, "CCSD(T) on a cluster": 3.63, "HSE06-D3(BJ)": 3.3, "rev-vdW-DF2": 2.78, "RPBE": 2.87, "ωB97M-V on a cluster": 3.65}, {"member": "HCl", "note": "Its own record lists a doubt.", "r²SCAN+rVV10": 1.25, "CCSD(T) on a cluster": 1.48, "HSE06-D3(BJ)": 1.28, "rev-vdW-DF2": 1.21, "RPBE": 1.39, "ωB97M-V on a cluster": 1.36}, {"member": "HF", "note": "Its own record lists a doubt.", "r²SCAN+rVV10": 1.07, "HSE06-D3(BJ)": 1.14, "rev-vdW-DF2": 1.03, "RPBE": 0.97}, {"member": "H₂O", "note": "Its own record lists a doubt. ", "r²SCAN+rVV10": 1.07, "CCSD(T) on a cluster": 1.2, "HSE06-D3(BJ)": 1.05, "rev-vdW-DF2": 0.96, "RPBE": 1.1, "ωB97M-V on a cluster": 1.14}], "agreement": {"margin": 0.03, "all methods but CCSD(T) on a cluster and RPBE and ωB97M-V on a cluster": {"on_each_member's_sign": {"agree": 4, "disagree": 0}, "on_each_pair's_order": {"agree": 5, "disagree": 0, "too_close_to_tell": 1}}, "all methods": {"on_each_member's_sign": {"agree": 4, "disagree": 0}, "on_each_pair's_order": {"agree": 5, "disagree": 1}}, "HSE06-D3(BJ) against r²SCAN+rVV10": {"on_each_member's_sign": {"agree": 4, "disagree": 0}, "on_each_pair's_order": {"agree": 5, "disagree": 0, "too_close_to_tell": 1}, "mean_difference": 0.1, "mean_absolute_difference_as_percent_of_the_mean_size": 6.9, "mean_absolute_difference_in_changes_between_members_as_percent_of_their_mean_size": 17.9}, "rev-vdW-DF2 against r²SCAN+rVV10": {"on_each_member's_sign": {"agree": 4, "disagree": 0}, "on_each_pair's_order": {"agree": 5, "disagree": 0, "too_close_to_tell": 1}, "mean_difference": -0.0975, "mean_absolute_difference_as_percent_of_the_mean_size": 6.1, "mean_absolute_difference_in_changes_between_members_as_percent_of_their_mean_size": 9.3}, "RPBE against r²SCAN+rVV10": {"on_each_member's_sign": {"agree": 4, "disagree": 0}, "on_each_pair's_order": {"agree": 5, "disagree": 0, "too_close_to_tell": 1}, "mean_difference": -0.01, "mean_absolute_difference_as_percent_of_the_mean_size": 6.0, "mean_absolute_difference_in_changes_between_members_as_percent_of_their_mean_size": 14.9}, "CCSD(T) on a cluster against r²SCAN+rVV10": {"on_each_member's_sign": {"agree": 3, "disagree": 0}, "on_each_pair's_order": {"agree": 3, "disagree": 0}, "mean_difference": 0.337, "mean_absolute_difference_as_percent_of_the_mean_size": 19.1, "mean_absolute_difference_in_changes_between_members_as_percent_of_their_mean_size": 27.2}, "ωB97M-V on a cluster against r²SCAN+rVV10": {"on_each_member's_sign": {"agree": 3, "disagree": 0}, "on_each_pair's_order": {"agree": 3, "disagree": 0}, "mean_difference": 0.283, "mean_absolute_difference_as_percent_of_the_mean_size": 16.0, "mean_absolute_difference_in_changes_between_members_as_percent_of_their_mean_size": 31.4}}}, {"quantity": "the saddle's energy from the gas, in eV", "methods_and_checks": [{"for": ["Cl₂", "HCl", "H₂O"], "about": "Plane-wave PAW DFT on slabs in VASP 6.6.1, with no zero-point terms. A learned potential proposed the structures, r²SCAN+rVV10 converged them, and any other method is a single point on those. Where 17 saddles from the same search were set against experiments, mostly for small molecules on silicon and metals, r²SCAN+rVV10's energy from the gas was off by 0.38 eV on average (70% of their mean size), and too low in 16. Against seven measured activation energies of eliminations from silanes, halodisilanes and germanes in the gas, r²SCAN+rVV10 with zero-point terms was off by 0.18 eV on average (8%), and missed our mark on the changes between like reactions (0.28 eV off, or about 100% of their mean size). On those molecules ωB97M-V (7%) and CCSD(T) (5%) met our marks. The highest step of one atom's removal didn't predict the measured activation energies of eight whole etches of Si and SiO₂, and missed our mark. Three of those, all by halogens or their atoms, had a stage for which no path to a stable product was found, and the other five were off by 0.8 eV on average (about 80%). These checks, and any counts of repeated searches, are from calculations in our DFT code, another code. The quickest 26 of 28 steps that were searched afresh in both codes had the same sort of outcome, though in one a search found only a part of the path. Their r²SCAN+rVV10 barriers and other energies differed by a mean 0.018 eV (under 2%), and by at most 0.05 eV but for two reaction energies (0.13 and 0.28 eV), whose searches probably found different products. The other 2 weren't compared. RPBE has no dispersion term, so can put a state that dispersion binds, as it does a large adsorbed molecule, far too high. The methods' agreement is therefore also counted without it. A value “on a cluster” is a hybrid's on the slab, corrected to the named method on a cluster that is cut from it, and so isn't independent of that hybrid's."}, {"for": ["HF"], "about": "Plane-wave PAW DFT on slabs in VASP 6.6.1, with no zero-point terms. A learned potential proposed the structures, r²SCAN+rVV10 converged them, and any other method is a single point on those. Where 17 saddles from the same search were set against experiments, mostly for small molecules on silicon and metals, r²SCAN+rVV10's energy from the gas was off by 0.38 eV on average (70% of their mean size), and too low in 16. Against seven measured activation energies of eliminations from silanes, halodisilanes and germanes in the gas, r²SCAN+rVV10 with zero-point terms was off by 0.18 eV on average (8%), and missed our mark on the changes between like reactions (0.28 eV off, or about 100% of their mean size). On those molecules ωB97M-V (7%) and CCSD(T) (5%) met our marks. The highest step of one atom's removal didn't predict the measured activation energies of eight whole etches of Si and SiO₂, and missed our mark. Three of those, all by halogens or their atoms, had a stage for which no path to a stable product was found, and the other five were off by 0.8 eV on average (about 80%). These checks, and any counts of repeated searches, are from calculations in our DFT code, another code. The quickest 26 of 28 steps that were searched afresh in both codes had the same sort of outcome, though in one a search found only a part of the path. Their r²SCAN+rVV10 barriers and other energies differed by a mean 0.018 eV (under 2%), and by at most 0.05 eV but for two reaction energies (0.13 and 0.28 eV), whose searches probably found different products. The other 2 weren't compared. RPBE has no dispersion term, so can put a state that dispersion binds, as it does a large adsorbed molecule, far too high. The methods' agreement is therefore also counted without it."}], "members": [{"member": "Cl₂", "note": "Its own record lists a doubt.", "r²SCAN+rVV10": 2.6, "CCSD(T) on a cluster": 3.24, "HSE06-D3(BJ)": 2.89, "rev-vdW-DF2": 2.42, "RPBE": 2.87, "ωB97M-V on a cluster": 3.26}, {"member": "HCl", "note": "Its own record lists a doubt.", "r²SCAN+rVV10": 0.82, "CCSD(T) on a cluster": 1.08, "HSE06-D3(BJ)": 0.85, "rev-vdW-DF2": 0.81, "RPBE": 1.39, "ωB97M-V on a cluster": 0.95}, {"member": "HF", "note": "Its own record lists a doubt.", "r²SCAN+rVV10": 0.44, "HSE06-D3(BJ)": 0.58, "rev-vdW-DF2": 0.46, "RPBE": 0.85}, {"member": "H₂O", "note": "Its own record lists a doubt.", "r²SCAN+rVV10": 0.62, "CCSD(T) on a cluster": 0.85, "HSE06-D3(BJ)": 0.7, "rev-vdW-DF2": 0.61, "RPBE": 1.1, "ωB97M-V on a cluster": 0.74}], "agreement": {"margin": 0.03, "all methods but CCSD(T) on a cluster and RPBE and ωB97M-V on a cluster": {"on_each_member's_sign": {"agree": 4, "disagree": 0}, "on_each_pair's_order": {"agree": 6, "disagree": 0}}, "all methods": {"on_each_member's_sign": {"agree": 4, "disagree": 0}, "on_each_pair's_order": {"agree": 6, "disagree": 0}}, "HSE06-D3(BJ) against r²SCAN+rVV10": {"on_each_member's_sign": {"agree": 4, "disagree": 0}, "on_each_pair's_order": {"agree": 6, "disagree": 0}, "mean_difference": 0.135, "mean_absolute_difference_as_percent_of_the_mean_size": 12.1, "mean_absolute_difference_in_changes_between_members_as_percent_of_their_mean_size": 12.6}, "rev-vdW-DF2 against r²SCAN+rVV10": {"on_each_member's_sign": {"agree": 4, "disagree": 0}, "on_each_pair's_order": {"agree": 6, "disagree": 0}, "mean_difference": -0.045, "mean_absolute_difference_as_percent_of_the_mean_size": 4.9, "mean_absolute_difference_in_changes_between_members_as_percent_of_their_mean_size": 9.0}, "RPBE against r²SCAN+rVV10": {"on_each_member's_sign": {"agree": 4, "disagree": 0}, "on_each_pair's_order": {"agree": 6, "disagree": 0}, "mean_difference": 0.432, "mean_absolute_difference_as_percent_of_the_mean_size": 38.6, "mean_absolute_difference_in_changes_between_members_as_percent_of_their_mean_size": 14.5}, "CCSD(T) on a cluster against r²SCAN+rVV10": {"on_each_member's_sign": {"agree": 3, "disagree": 0}, "on_each_pair's_order": {"agree": 3, "disagree": 0}, "mean_difference": 0.377, "mean_absolute_difference_as_percent_of_the_mean_size": 28.0, "mean_absolute_difference_in_changes_between_members_as_percent_of_their_mean_size": 20.7}, "ωB97M-V on a cluster against r²SCAN+rVV10": {"on_each_member's_sign": {"agree": 3, "disagree": 0}, "on_each_pair's_order": {"agree": 3, "disagree": 0}, "mean_difference": 0.303, "mean_absolute_difference_as_percent_of_the_mean_size": 22.5, "mean_absolute_difference_in_changes_between_members_as_percent_of_their_mean_size": 27.3}}}, {"quantity": "the adsorption energy, in eV", "methods_and_checks": [{"for": ["Cl₂", "HCl", "H₂O"], "about": "Plane-wave PAW DFT on slabs in VASP 6.6.1, with no zero-point terms. A learned potential proposed the structures, r²SCAN+rVV10 converged them, and any other method is a single point on those. Where 17 saddles from the same search were set against experiments, mostly for small molecules on silicon and metals, r²SCAN+rVV10's energy from the gas was off by 0.38 eV on average (70% of their mean size), and too low in 16. Against seven measured activation energies of eliminations from silanes, halodisilanes and germanes in the gas, r²SCAN+rVV10 with zero-point terms was off by 0.18 eV on average (8%), and missed our mark on the changes between like reactions (0.28 eV off, or about 100% of their mean size). On those molecules ωB97M-V (7%) and CCSD(T) (5%) met our marks. The highest step of one atom's removal didn't predict the measured activation energies of eight whole etches of Si and SiO₂, and missed our mark. Three of those, all by halogens or their atoms, had a stage for which no path to a stable product was found, and the other five were off by 0.8 eV on average (about 80%). These checks, and any counts of repeated searches, are from calculations in our DFT code, another code. The quickest 26 of 28 steps that were searched afresh in both codes had the same sort of outcome, though in one a search found only a part of the path. Their r²SCAN+rVV10 barriers and other energies differed by a mean 0.018 eV (under 2%), and by at most 0.05 eV but for two reaction energies (0.13 and 0.28 eV), whose searches probably found different products. The other 2 weren't compared. RPBE has no dispersion term, so can put a state that dispersion binds, as it does a large adsorbed molecule, far too high. The methods' agreement is therefore also counted without it. A value “on a cluster” is a hybrid's on the slab, corrected to the named method on a cluster that is cut from it, and so isn't independent of that hybrid's."}, {"for": ["HF"], "about": "Plane-wave PAW DFT on slabs in VASP 6.6.1, with no zero-point terms. A learned potential proposed the structures, r²SCAN+rVV10 converged them, and any other method is a single point on those. Where 17 saddles from the same search were set against experiments, mostly for small molecules on silicon and metals, r²SCAN+rVV10's energy from the gas was off by 0.38 eV on average (70% of their mean size), and too low in 16. Against seven measured activation energies of eliminations from silanes, halodisilanes and germanes in the gas, r²SCAN+rVV10 with zero-point terms was off by 0.18 eV on average (8%), and missed our mark on the changes between like reactions (0.28 eV off, or about 100% of their mean size). On those molecules ωB97M-V (7%) and CCSD(T) (5%) met our marks. The highest step of one atom's removal didn't predict the measured activation energies of eight whole etches of Si and SiO₂, and missed our mark. Three of those, all by halogens or their atoms, had a stage for which no path to a stable product was found, and the other five were off by 0.8 eV on average (about 80%). These checks, and any counts of repeated searches, are from calculations in our DFT code, another code. The quickest 26 of 28 steps that were searched afresh in both codes had the same sort of outcome, though in one a search found only a part of the path. Their r²SCAN+rVV10 barriers and other energies differed by a mean 0.018 eV (under 2%), and by at most 0.05 eV but for two reaction energies (0.13 and 0.28 eV), whose searches probably found different products. The other 2 weren't compared. RPBE has no dispersion term, so can put a state that dispersion binds, as it does a large adsorbed molecule, far too high. The methods' agreement is therefore also counted without it."}], "members": [{"member": "Cl₂", "note": "Its own record lists a doubt.", "r²SCAN+rVV10": -0.38, "CCSD(T) on a cluster": -0.39, "HSE06-D3(BJ)": -0.4, "rev-vdW-DF2": -0.35, "RPBE": 0.17, "ωB97M-V on a cluster": -0.39}, {"member": "HCl", "note": "Its own record lists a doubt.", "r²SCAN+rVV10": -0.43, "CCSD(T) on a cluster": -0.4, "HSE06-D3(BJ)": -0.42, "rev-vdW-DF2": -0.41, "RPBE": 0.08, "ωB97M-V on a cluster": -0.41}, {"member": "HF", "note": "Its own record lists a doubt.", "r²SCAN+rVV10": -0.63, "HSE06-D3(BJ)": -0.56, "rev-vdW-DF2": -0.57, "RPBE": -0.11}, {"member": "H₂O", "note": "Its own record lists a doubt. ", "r²SCAN+rVV10": -0.45, "CCSD(T) on a cluster": -0.35, "HSE06-D3(BJ)": -0.35, "rev-vdW-DF2": -0.35, "RPBE": 0.15, "ωB97M-V on a cluster": -0.4}], "agreement": {"margin": 0.03, "all methods but CCSD(T) on a cluster and RPBE and ωB97M-V on a cluster": {"on_each_member's_sign": {"agree": 4, "disagree": 0}, "on_each_pair's_order": {"agree": 3, "disagree": 1, "too_close_to_tell": 2}}, "all methods": {"on_each_member's_sign": {"agree": 1, "disagree": 3}, "on_each_pair's_order": {"agree": 3, "disagree": 1, "too_close_to_tell": 2}}, "HSE06-D3(BJ) against r²SCAN+rVV10": {"on_each_member's_sign": {"agree": 4, "disagree": 0}, "on_each_pair's_order": {"agree": 3, "disagree": 1, "too_close_to_tell": 2}, "mean_difference": 0.04, "mean_absolute_difference_as_percent_of_the_mean_size": 10.6, "mean_absolute_difference_in_changes_between_members_as_percent_of_their_mean_size": 54.5}, "rev-vdW-DF2 against r²SCAN+rVV10": {"on_each_member's_sign": {"agree": 4, "disagree": 0}, "on_each_pair's_order": {"agree": 4, "disagree": 0, "too_close_to_tell": 2}, "mean_difference": 0.0525, "mean_absolute_difference_as_percent_of_the_mean_size": 11.1, "mean_absolute_difference_in_changes_between_members_as_percent_of_their_mean_size": 35.1}, "RPBE against r²SCAN+rVV10": {"on_each_member's_sign": {"agree": 1, "disagree": 3}, "on_each_pair's_order": {"agree": 4, "disagree": 0, "too_close_to_tell": 2}, "mean_difference": 0.545, "mean_absolute_difference_as_percent_of_the_mean_size": 115.3, "mean_absolute_difference_in_changes_between_members_as_percent_of_their_mean_size": 39.0}, "CCSD(T) on a cluster against r²SCAN+rVV10": {"on_each_member's_sign": {"agree": 3, "disagree": 0}, "on_each_pair's_order": {"agree": 0, "disagree": 1, "too_close_to_tell": 2}, "mean_difference": 0.04, "mean_absolute_difference_as_percent_of_the_mean_size": 11.1, "mean_absolute_difference_in_changes_between_members_as_percent_of_their_mean_size": 157.1}, "ωB97M-V on a cluster against r²SCAN+rVV10": {"on_each_member's_sign": {"agree": 3, "disagree": 0}, "on_each_pair's_order": {"agree": 0, "disagree": 0, "too_close_to_tell": 3}, "mean_difference": 0.02, "mean_absolute_difference_as_percent_of_the_mean_size": 6.3, "mean_absolute_difference_in_changes_between_members_as_percent_of_their_mean_size": 85.7}}}, {"quantity": "the reaction energy, in eV", "methods_and_checks": [{"for": ["Cl₂", "HCl", "H₂O"], "about": "Plane-wave PAW DFT on slabs in VASP 6.6.1, with no zero-point terms. A learned potential proposed the structures, r²SCAN+rVV10 converged them, and any other method is a single point on those. Where 17 saddles from the same search were set against experiments, mostly for small molecules on silicon and metals, r²SCAN+rVV10's energy from the gas was off by 0.38 eV on average (70% of their mean size), and too low in 16. Against seven measured activation energies of eliminations from silanes, halodisilanes and germanes in the gas, r²SCAN+rVV10 with zero-point terms was off by 0.18 eV on average (8%), and missed our mark on the changes between like reactions (0.28 eV off, or about 100% of their mean size). On those molecules ωB97M-V (7%) and CCSD(T) (5%) met our marks. The highest step of one atom's removal didn't predict the measured activation energies of eight whole etches of Si and SiO₂, and missed our mark. Three of those, all by halogens or their atoms, had a stage for which no path to a stable product was found, and the other five were off by 0.8 eV on average (about 80%). These checks, and any counts of repeated searches, are from calculations in our DFT code, another code. The quickest 26 of 28 steps that were searched afresh in both codes had the same sort of outcome, though in one a search found only a part of the path. Their r²SCAN+rVV10 barriers and other energies differed by a mean 0.018 eV (under 2%), and by at most 0.05 eV but for two reaction energies (0.13 and 0.28 eV), whose searches probably found different products. The other 2 weren't compared. RPBE has no dispersion term, so can put a state that dispersion binds, as it does a large adsorbed molecule, far too high. The methods' agreement is therefore also counted without it. A value “on a cluster” is a hybrid's on the slab, corrected to the named method on a cluster that is cut from it, and so isn't independent of that hybrid's."}, {"for": ["HF"], "about": "Plane-wave PAW DFT on slabs in VASP 6.6.1, with no zero-point terms. A learned potential proposed the structures, r²SCAN+rVV10 converged them, and any other method is a single point on those. Where 17 saddles from the same search were set against experiments, mostly for small molecules on silicon and metals, r²SCAN+rVV10's energy from the gas was off by 0.38 eV on average (70% of their mean size), and too low in 16. Against seven measured activation energies of eliminations from silanes, halodisilanes and germanes in the gas, r²SCAN+rVV10 with zero-point terms was off by 0.18 eV on average (8%), and missed our mark on the changes between like reactions (0.28 eV off, or about 100% of their mean size). On those molecules ωB97M-V (7%) and CCSD(T) (5%) met our marks. The highest step of one atom's removal didn't predict the measured activation energies of eight whole etches of Si and SiO₂, and missed our mark. Three of those, all by halogens or their atoms, had a stage for which no path to a stable product was found, and the other five were off by 0.8 eV on average (about 80%). These checks, and any counts of repeated searches, are from calculations in our DFT code, another code. The quickest 26 of 28 steps that were searched afresh in both codes had the same sort of outcome, though in one a search found only a part of the path. Their r²SCAN+rVV10 barriers and other energies differed by a mean 0.018 eV (under 2%), and by at most 0.05 eV but for two reaction energies (0.13 and 0.28 eV), whose searches probably found different products. The other 2 weren't compared. RPBE has no dispersion term, so can put a state that dispersion binds, as it does a large adsorbed molecule, far too high. The methods' agreement is therefore also counted without it."}], "members": [{"member": "Cl₂", "note": "Its own record lists a doubt. It's to the lowest product found. The path's own is +1.28 eV in r²SCAN+rVV10. r²SCAN+rVV10 chose that product, and in RPBE the record's other one is lower.", "r²SCAN+rVV10": 1.19, "HSE06-D3(BJ)": 1.18, "rev-vdW-DF2": 1.15}, {"member": "HCl", "note": "Its own record lists a doubt. It's to the lowest product found, which is at another bond or site than the path. The path's own is +0.19 eV in r²SCAN+rVV10.", "r²SCAN+rVV10": -0.02, "HSE06-D3(BJ)": -0.11, "rev-vdW-DF2": -0.09, "RPBE": -0.11}, {"member": "HF", "note": "Its own record lists a doubt. It's to the lowest product found, which is at another bond or site than the path. The path's own is -0.42 eV in r²SCAN+rVV10.", "r²SCAN+rVV10": -0.57, "HSE06-D3(BJ)": -0.55, "rev-vdW-DF2": -0.57, "RPBE": -0.59}, {"member": "H₂O", "note": "Its own record lists a doubt. It's to the lowest product found, which is at another bond or site than the path. The path's own is -0.11 eV in r²SCAN+rVV10.", "r²SCAN+rVV10": -0.49, "HSE06-D3(BJ)": -0.53, "rev-vdW-DF2": -0.54, "RPBE": -0.5}]}]}